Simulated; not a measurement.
{"formula": "V6RhSn", "space_group": "Pm-3", "property": "magnetic ordering temperature, exchange couplings and magnons", "method": {"name": "r²SCAN linear response, with a classical Monte Carlo", "program": "The DFT code and UppASD 6.0.2"}, "notes": ["The spins are turned slightly, with all the electrons free to relax, and the energy is mapped on E = −Σ J e·e over pairs of unit vectors, so a positive J favours parallel spins.", "The Curie–Weiss temperature is much rougher than an ordering temperature, and can have the wrong sign where couplings compete.", "A coupling's neighbours are the number of such pairs that an atom of its first site has, on average.", "The values leave out spin–orbit coupling."], "caution": "Some of these results are doubtful; see the notes after them.", "values": {"neel_temperature_K": 69, "mean_field_temperature_K": 155, "curie_weiss_temperature_K": -148, "model_keeps_the_order": true, "magnon_bandwidth_meV": 164, "fastest_magnon_speed_km_per_s": 39, "mean_spins_with_what_they_induce_μB": {"V": 0.64}, "chief_couplings": [{"pair": "V–V", "distance_Å": 2.32, "neighbours": 1, "spins": "opposed", "J_meV": -10.8}, {"pair": "V–V", "distance_Å": 2.53, "neighbours": 1, "spins": "opposed", "J_meV": -14.1}, {"pair": "V–V", "distance_Å": 2.97, "neighbours": 8, "spins": "half opposed", "J_meV": -2.3}, {"pair": "V–V", "distance_Å": 4.48, "neighbours": 8, "spins": "half opposed", "J_meV": -1.8}, {"pair": "V–V", "distance_Å": 4.85, "neighbours": 2, "spins": "parallel", "J_meV": 4.1}, {"pair": "V–V", "distance_Å": 4.85, "neighbours": 4, "spins": "parallel", "J_meV": -0.2}, {"pair": "V–V", "distance_Å": 5.37, "neighbours": 2, "spins": "opposed", "J_meV": -2.8}, {"pair": "V–V", "distance_Å": 5.37, "neighbours": 2, "spins": "opposed", "J_meV": 0.8}, {"pair": "V–V", "distance_Å": 7.17, "neighbours": 1, "spins": "opposed", "J_meV": 2.9}]}, "structure": {"cell": {"a": 4.85}, "sites": [["V", "6f", 0.2388, 0, 0.5], ["Rh", "1a", 0, 0, 0], ["Sn", "1b", 0.5, 0.5, 0.5]], "relaxed_in": "r²SCAN", "starting_structure": "a calculated one from the Open Quantum Materials Database"}, "ground_state": {"method": "r²SCAN", "program": "dft", "energy_above_hull_meV_per_atom": 75, "magnetic_order": "antiferromagnetic", "kind_of_order_is_decided_in_this_method": false}, "notes_on_the_results": {"notes": ["The state that began with all its spins parallel has lost its moments, and lies 2.4 meV per spin above this order in r²SCAN, which is far less than parallel spins do in the model. So its spins don't follow the model, and none of these values can be relied on.", "In this calculation it is a metal.", "All of one atom's couplings add up to: V +40.6 meV. In such a sum each counts as positive where it favours this order. The model fades them out between 12 and 24 Å, and each sum is of the faded ones, though the chief couplings are given whole. In the model, parallel spins lie 39 meV per spin above this order, with the structure held.", "In the model this order is stable against every small turn, so no spiral, canting or other order lies lower.", "Moments this small change their size as they turn, which the model leaves out, so the temperatures may be wrong by a factor of two or more. Couplings that oppose this order cancel 54% of those that favour it. The Monte Carlo's figure is sensitive to errors in that share.", "The magnons are from linear spin-wave theory without anisotropy. The higher magnons would be broadened by the electrons' spin flips. The model holds these small moments at a fixed size, so its magnons may be far off.", "The response is on a k-mesh of 864 points, with a smearing of 0.1 eV.", "A metal's distant couplings converge slowly. In our test on 142 metals of up to 16 atoms, by the force theorem, a k-mesh 1.5 times as fine, with the couplings faded out by 36 Å, changed the mean-field temperature by a median 1%. It changed those stiffnesses and magnon speeds that we would give as values by a median 3%, and one in ten by over 14%, and it reversed the order's stability against small turns in 9 of the metals.", "The remaining notes are on the crystal's structure and ground state.", "The magnetic order is undecided, since the lowest states are too close to rank with confidence. DFT often gives a metal weak moments that the real one lacks, so this one's may not be real."]}, "run_times": {"this_property": ["r²SCAN single point (8 atoms, 128 k-points, spin-polarised, light settings): 15 s on 4 vCPUs (Intel Xeon).", "r²SCAN single point with exchange couplings (8 atoms, 864 k-points, spin-polarised): 15 min on 16 vCPUs (Intel Xeon).", "UppASD, classical Heisenberg Monte Carlo temperature scan with the model's ground state and spin waves (6 spins and 9,042 couplings per cell, supercells of some thousands of spins): 8.7 min on 4 vCPUs (AMD EPYC).", "Together these used 4.5 vCPU-hours."]}}